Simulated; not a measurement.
{"formula": "ZnSnF4", "space_group": "P-1", "property": "effective masses", "method": {"name": "r²SCAN without spin–orbit coupling or phonons, as the bare bands' conductivity masses, averaged over each edge's carriers at 300 K", "program": "The DFT code and BoltzTraP2 26.3.1", "known_error": "In our tests against HSE06 with spin–orbit coupling, r²SCAN's mean masses were 8% off for the electrons of 12 semiconductors and 13% off for the holes of nine, which were mostly too light."}, "notes": ["A carrier's mass is the harmonic mean over directions.", "The distance to the next band is the least at one k-point, among the states within 0.1 eV of the edge.", "Coordinates of k are in the reciprocal axes of the conventional cell.", "The remaining notes are on the crystal's structure and ground state.", "The gap of a halide in r²SCAN is typically 25 to 35% too narrow, by our tests."], "structure": {"cell": {"a": 5.021, "b": 5.444, "c": 6.663, "alpha": 72.8, "beta": 70.86, "gamma": 89.57}, "sites": [["Zn", "1a", 0, 0, 0], ["Zn", "1e", 0.5, 0.5, 0], ["Sn", "2i", 0.2309, 0.7327, 0.5659], ["F", "2i", 0.0203, 0.9731, 0.3089], ["F", "2i", 0.1816, 0.4533, 0.3058], ["F", "2i", 0.236, 0.3486, 0.88], ["F", "2i", 0.3481, 0.829, 0.8787]], "relaxed_in": "r²SCAN", "starting_structure": "a calculated one from the Alexandria database"}, "values": {"electron_mass_mₑ": 0.69, "electron_masses_by_direction_mₑ": {"at 15° from c": 0.47, "at 28° from [1−10]": 0.84, "at 22° from the normal to the ac plane": 0.95}, "electron_density_of_states_mass_mₑ": 0.73, "effective_density_of_conduction_states_at_300_K_per_cm3": 1.6e+19, "conduction_bottom_at": "zone-boundary point k = (0, 0, 0.5)", "distance_to_the_next_conduction_band_eV": 0.62, "hole_mass_mₑ": 1.6, "hole_masses_by_direction_mₑ": {"at 11° from b": 0.83, "at 9° from a": 1.8, "at 9° from the normal to the ab plane": 13}, "hole_density_of_states_mass_mₑ": 2.7, "effective_density_of_valence_states_at_300_K_per_cm3": 1.1e+20, "valence_top_at": "zone-boundary point k = (0, 0, 0.5)", "distance_to_the_next_valence_band_eV": 1.14}, "ground_state": {"method": "r²SCAN", "program": "dft", "energy_above_hull_meV_per_atom": 17, "magnetic_order": "none"}, "run_times": {"this_property": ["r²SCAN single point with band energies, 5 runs (12 atoms, 60 k-points): from 6 s to 10 s (both of those: bands at 320 k-points) on 16 vCPUs (AMD EPYC), summing to 41 s.", "BoltzTraP2, band interpolation and Boltzmann transport (12 atoms, 2 bands, 699 irreducible k-points): 10 s on 4 vCPUs (Intel Xeon).", "Together these used 12 vCPU-minutes."]}}